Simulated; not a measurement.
{"subject": "Diffusion of Ti along the Σ5 (001) twist boundary of Cu (fcc)", "series": ["Solutes and the host's own atoms diffusing along the Σ5 (001) twist boundary of Cu (fcc), in which the moving element changes", "Diffusion of Ti along grain boundaries of Cu (fcc), in which the boundary changes", "Diffusion of Ti along the Σ5 (001) twist boundary of metals, in which the host changes"], "method": "Plane-wave PAW r²SCAN, at a cutoff of 450 eV, with no spin–orbit coupling, zero-point energy, tunnelling or entropy. The periodic cell has 150 sites and one defect, 8.0 Å from its images. Its size is fixed, as are the atoms at its second boundary, 14.6 Å away on one side and 12.8 Å on the other side. The perfect crystal's cell has 108 sites, and meshes that are about as dense. A learned potential proposed the defect's forms and the hops between them, some of several atoms at once, within about 4.5 Å of the boundary. An optimiser of ours then relaxed on r²SCAN's forces the forms that might be lowest, and the forms and saddles of the lowest routes, aiming at 0.03 eV/Å, on 6 k-points and with a Gaussian smearing of 0.25 eV. It passed by those of the host's hops that the potential, corrected by the case's DFT results, put about 0.3 eV or more under their route's top. Hops in which atoms pass from site to site in a ring round the cell were left out. Each relaxed hop was traced from end to end, in steps that move no atom by more than about 1 Å, so a short one may have no points but its ends and its top. No frequencies were calculated. Each energy is a single point on 33 k-points, with a search for lower electronic states, extrapolated from a smearing of 0.15 eV. There the program solves a few k-points and interpolates to the rest, and the search's trials take a coarser mesh. The other methods are such single points on r²SCAN's deciding structures, on 33 k-points, scaled to their own volume of Cu: PBEsol (360 eV, lengths × 0.9964) and RPBE (360 eV, lengths × 1.0269). Lengths, charges and moments are r²SCAN's. A route is a chain of hops that carries Ti on without end, at least partly along the named direction, and its migration barrier is its highest point over that defect's lowest form. A guest and its vacancy or extra atom travel together, within about half the cell's width, so routes on which they part are left out. Each activation energy counts from the lowest state in its own cell, so where the boundary binds the mover it can have a higher one than the crystal and still carry more. An activation energy adds the cost of forming that defect from the lowest state of Ti in the same cell, with the host's atoms taken from or given to the perfect crystal.", "known_errors": "In random cases without a gap, a second search, twice as hard and on another potential, changed the easiest direction's value by 0.03 eV on average (2% of the mean value), and by over 0.1 eV in 4 of 32, and the other direction's by 0.02 eV on average (1% of the mean value), and by over 0.1 eV in 3 of 32. In tests, mostly of metals' grain boundaries, a new search in a cell of about twice the area changed the easiest direction's value by 0.15 eV on average (8% of the mean value), and by over 0.1 eV in 7 of 12, and the other direction's by 0.13 eV on average (6% of the mean value), and by over 0.1 eV in 3 of 11. One ordered boundary or interface at 0 K isn't a real one, which is more disordered and has many routes.", "lab_check": "This sort missed its lab check, of activation energies in metals. Differences between guests in one metal were off by 0.41 eV, or 148% of their measured size. Differences between metals' self-diffusion were off by 0.50 eV, or 54% of their measured size. Most guests' measurements are of the triple product, which includes segregation, and were compared with the route's top over the guest in the perfect crystal. The median of three of our higher-energy boundaries stood for a polycrystal. Each was taken in its easiest direction, though a real polycrystal needs the harder ones too.", "clean_boundary": {"method": "r²SCAN", "crystal": "fcc", "sigma": 5, "disorientation_deg": 36.87, "energy_J_m2": 0.824, "excess_volume_A": 0.3, "work_of_separation_J_m2": 2.66, "roomiest_hole_radius_A": 1.87, "roomiest_hole_radius_in_the_bulk_A": 1.79, "repeat_in_coincidence_cells": 1, "found_by": "A search of 11,328 trials on interatomic potentials, ranked by the learned PET-MAD, varied the grains' slide, the boundary's number of atoms and its repeat, at the crystal's composition. r²SCAN relaxed the lowest candidates, and this is the lowest of those that ended soundly, or the simplest that ties with it. Another form lies within 3% of its energy."}, "doubts": ["Some of these results are doubtful; see the notes after them."], "in_the_perfect_crystal": [{"defect": "Ti on a site", "searched": {"PET-MAD": {"starts": 5, "forms": 1}, "r²SCAN": {"forms": 1}}, "forms": [{"form": "A", "Ti": {"neighbours_A": {"Cu": [2.57, 2.57, 2.57, 2.57, 2.57, 2.57, 2.57, 2.57, 2.57, 2.57, 2.57, 2.58]}, "next_atom_beyond_those_A": 3.57, "Voronoi_volume_A3": 12.0, "from_the_nearest_Cu_site_A": 0.0, "Bader_charge_e": 1.39, "moment_muB": 0.0}, "over_the_lowest_form_eV": {"r²SCAN": 0.0}}], "lowest_form_over_the_lowest_state_of_Ti_here_eV": {"r²SCAN": 0.0, "PBEsol": 0.0, "RPBE": 0.0}}, {"defect": "Ti in place of Cu, with one Cu vacancy", "searched": {"PET-MAD": {"starts": 20, "forms": 7, "paths": 17}, "r²SCAN": {"forms": 7, "paths": 2, "further_tops_looked_at": 5}}, "forms": [{"form": "A", "Ti": {"neighbours_A": {"Cu": [2.57, 2.57, 2.57, 2.57, 2.57, 2.57, 2.57, 2.57, 2.58, 2.58, 2.58, 2.58]}, "next_atom_beyond_those_A": 3.56, "Voronoi_volume_A3": 12.1, "from_the_nearest_Cu_site_A": 0.0, "Bader_charge_e": 1.39, "moment_muB": 0.0}, "emptiest_Cu_site_before_it_was_emptied": {"neighbours_A": {"Cu": [2.53, 2.53, 2.53, 2.53, 2.53, 2.53, 2.53, 2.53, 2.53, 2.53, 2.53, 2.53]}, "next_atom_beyond_those_A": 3.58, "Voronoi_volume_A3": 11.4}, "nearest_atom_to_that_site_now_A": 2.48, "Ti_to_that_A": 6.69, "over_the_lowest_form_eV": {"r²SCAN": 0.0}}, {"form": "B", "Ti": {"neighbours_A": {"Cu": [2.52, 2.53, 2.53, 2.53, 2.56, 2.56, 2.63, 2.63, 2.63, 2.63, 2.67]}, "next_atom_beyond_those_A": 3.39, "Voronoi_volume_A3": 13.3, "from_the_nearest_Cu_site_A": 0.17, "Bader_charge_e": 1.39, "moment_muB": 0.0}, "emptiest_Cu_site_before_it_was_emptied": {"neighbours_A": {"Cu": [2.53, 2.53, 2.53, 2.53, 2.53, 2.53, 2.53, 2.53, 2.53, 2.53, 2.53, 2.53]}, "next_atom_beyond_those_A": 3.58, "Voronoi_volume_A3": 11.4}, "nearest_atom_to_that_site_now_A": 2.36, "Ti_to_that_A": 2.36, "over_the_lowest_form_eV": {"r²SCAN": 0.01}}, {"form": "C", "Ti": {"neighbours_A": {"Cu": [2.57, 2.57, 2.57, 2.57, 2.57, 2.57, 2.57, 2.57, 2.57, 2.57, 2.58, 2.58]}, "next_atom_beyond_those_A": 3.56, "Voronoi_volume_A3": 12.0, "from_the_nearest_Cu_site_A": 0.0, "Bader_charge_e": 1.38, "moment_muB": 0.0}, "emptiest_Cu_site_before_it_was_emptied": {"neighbours_A": {"Cu": [2.53, 2.53, 2.53, 2.53, 2.53, 2.53, 2.53, 2.53, 2.53, 2.53, 2.53, 2.53]}, "next_atom_beyond_those_A": 3.58, "Voronoi_volume_A3": 11.4}, "nearest_atom_to_that_site_now_A": 2.49, "Ti_to_that_A": 5.65, "over_the_lowest_form_eV": {"r²SCAN": 0.05}}, {"form": "D", "Ti": {"neighbours_A": {"Cu": [2.56, 2.56, 2.57, 2.57, 2.57, 2.57, 2.57, 2.57, 2.57, 2.57, 2.57, 2.57]}, "next_atom_beyond_those_A": 3.56, "Voronoi_volume_A3": 12.0, "from_the_nearest_Cu_site_A": 0.01, "Bader_charge_e": 1.38, "moment_muB": 0.0}, "emptiest_Cu_site_before_it_was_emptied": {"neighbours_A": {"Cu": [2.53, 2.53, 2.53, 2.53, 2.53, 2.53, 2.53, 2.53, 2.53, 2.53, 2.53, 2.53]}, "next_atom_beyond_those_A": 3.58, "Voronoi_volume_A3": 11.4}, "nearest_atom_to_that_site_now_A": 2.49, "Ti_to_that_A": 3.58, "over_the_lowest_form_eV": {"r²SCAN": 0.07}}], "lowest_form_over_the_lowest_state_of_Ti_here_eV": {"r²SCAN": 1.14, "PBEsol": 1.23, "RPBE": 0.98}, "main_hops": [{"hop": 1, "between_forms": ["B", "B"], "atoms_that_move_A": [["Ti", 2.19]], "Ti_at_the_top": {"neighbours_A": {"Cu": [2.41, 2.41, 2.41, 2.41, 2.75, 2.75, 2.75, 2.76]}, "next_atom_beyond_those_A": 3.28, "Voronoi_volume_A3": 14.9, "Bader_charge_e": 1.4, "moment_muB": 0.33}, "top_over_its_two_ends_eV": {"r²SCAN": [0.57, 0.57]}, "top_over_the_lowest_form_eV": {"r²SCAN": 0.57}}, {"hop": 2, "between_forms": ["D", "B"], "atoms_that_move_A": [["Cu", 2.42]], "Cu_at_the_top": {"neighbours_A": {"Cu": [2.33, 2.33, 2.35, 2.35, 2.67, 2.74, 2.76], "Ti": [2.69]}, "next_atom_beyond_those_A": 3.25, "Voronoi_volume_A3": 14.4, "Bader_charge_e": -0.02, "moment_muB": 0.0}, "top_over_its_two_ends_eV": {"r²SCAN": [0.67, 0.73]}, "top_over_the_lowest_form_eV": {"r²SCAN": 0.74}}], "lowest_route_in_any_direction": {"hops_in_a_repeat": 5, "repeat_A": 2.53, "highest_hop": 2, "migration_barrier_eV": {"r²SCAN": 0.74, "PBEsol": 0.74, "RPBE": 0.63}}}, {"defect": "Ti as an interstitial, or on a site beside an interstitial Cu atom", "not_calculated": "The learned potential put this defect's forms, and any routes that it found, over 1 eV above another's."}], "at_the_boundary": [{"defect": "Ti on a site", "searched": {"PET-MAD": {"starts": 36, "forms": 20}, "r²SCAN": {"forms": 5}}, "forms": [{"form": "A", "Ti": {"height_A": 0.85, "neighbours_A": {"Cu": [2.64, 2.65, 2.65, 2.66, 2.67, 2.67, 2.67, 2.67, 2.67, 2.67, 2.68, 2.68]}, "next_atom_beyond_those_A": 3.47, "Voronoi_volume_A3": 13.7, "from_the_nearest_Cu_site_A": 0.01, "Bader_charge_e": 1.4, "moment_muB": 0.43}, "over_the_lowest_form_eV": {"r²SCAN": 0.0}}, {"form": "B", "Ti": {"height_A": 0.86, "neighbours_A": {"Cu": [2.65, 2.65, 2.65, 2.66, 2.66, 2.67, 2.67, 2.67, 2.67, 2.67, 2.67, 2.68]}, "next_atom_beyond_those_A": 3.47, "Voronoi_volume_A3": 13.7, "from_the_nearest_Cu_site_A": 0.01, "Bader_charge_e": 1.4, "moment_muB": 0.41}, "over_the_lowest_form_eV": {"r²SCAN": 0.01}}], "lowest_form_over_the_lowest_state_of_Ti_here_eV": {"r²SCAN": 0.0, "PBEsol": 0.0, "RPBE": 0.0}}, {"defect": "Ti in place of Cu, with one Cu vacancy", "searched": {"PET-MAD": {"starts": 292, "forms": 275, "paths": 279}, "r²SCAN": {"forms": 32, "paths": 27, "further_tops_looked_at": 17}}, "forms": [{"form": "A", "Ti": {"height_A": 0.6, "neighbours_A": {"Cu": [2.55, 2.62, 2.62, 2.63, 2.65, 2.66, 2.7, 2.73, 2.74, 2.86, 2.92, 3.16]}, "next_atom_beyond_those_A": 3.46, "Voronoi_volume_A3": 14.7, "from_the_nearest_Cu_site_A": 0.56, "Bader_charge_e": 1.41, "moment_muB": 0.58}, "emptiest_Cu_site_before_it_was_emptied": {"height_A": 1.08, "neighbours_A": {"Cu": [2.35, 2.47, 2.47, 2.47, 2.5, 2.51, 2.52, 2.53, 2.6, 2.61]}, "next_atom_beyond_those_A": 3.19, "Voronoi_volume_A3": 12.2}, "nearest_atom_to_that_site_now_A": 1.82, "Ti_to_that_A": 1.82, "over_the_lowest_form_eV": {"r²SCAN": 0.0}}, {"form": "B", "Ti": {"height_A": 0.51, "neighbours_A": {"Cu": [2.57, 2.61, 2.63, 2.64, 2.65, 2.74, 2.74, 2.75, 2.8, 2.88, 2.96, 3.12]}, "next_atom_beyond_those_A": 3.52, "Voronoi_volume_A3": 15.1, "from_the_nearest_Cu_site_A": 0.65, "Bader_charge_e": 1.4, "moment_muB": 0.71}, "emptiest_Cu_site_before_it_was_emptied": {"height_A": 1.07, "neighbours_A": {"Cu": [2.35, 2.47, 2.47, 2.47, 2.51, 2.51, 2.52, 2.54, 2.6, 2.61]}, "next_atom_beyond_those_A": 3.17, "Voronoi_volume_A3": 12.2}, "nearest_atom_to_that_site_now_A": 1.71, "Ti_to_that_A": 1.71, "over_the_lowest_form_eV": {"r²SCAN": 0.02}}, {"form": "C", "Ti": {"height_A": 0.64, "neighbours_A": {"Cu": [2.57, 2.58, 2.6, 2.62, 2.65, 2.65, 2.7, 2.71, 2.72, 2.8, 2.83, 2.84]}, "next_atom_beyond_those_A": 3.5, "Voronoi_volume_A3": 14.0, "from_the_nearest_Cu_site_A": 0.49, "Bader_charge_e": 1.42, "moment_muB": 0.0}, "emptiest_Cu_site_before_it_was_emptied": {"height_A": 1.07, "neighbours_A": {"Cu": [2.35, 2.47, 2.47, 2.47, 2.51, 2.51, 2.52, 2.54, 2.6, 2.61]}, "next_atom_beyond_those_A": 3.17, "Voronoi_volume_A3": 12.2}, "nearest_atom_to_that_site_now_A": 1.51, "Ti_to_that_A": 1.86, "host_atoms_well_off_their_sites": 1, "over_the_lowest_form_eV": {"r²SCAN": 0.03}}, {"form": "D", "Ti": {"height_A": 0.9, "neighbours_A": {"Cu": [2.42, 2.5, 2.58, 2.62, 2.65, 2.68, 2.68, 2.78, 2.82, 2.86, 3.0, 3.06]}, "next_atom_beyond_those_A": 3.25, "Voronoi_volume_A3": 14.1, "from_the_nearest_Cu_site_A": 0.66, "Bader_charge_e": 1.39, "moment_muB": 0.34}, "emptiest_Cu_site_before_it_was_emptied": {"height_A": 1.07, "neighbours_A": {"Cu": [2.35, 2.47, 2.47, 2.47, 2.51, 2.51, 2.52, 2.54, 2.6, 2.61]}, "next_atom_beyond_those_A": 3.17, "Voronoi_volume_A3": 12.2}, "nearest_atom_to_that_site_now_A": 1.3, "Ti_to_that_A": 4.31, "host_atoms_well_off_their_sites": 4, "over_the_lowest_form_eV": {"r²SCAN": 0.2}}, {"form": "E", "Ti": {"height_A": 0.9, "neighbours_A": {"Cu": [2.43, 2.5, 2.58, 2.63, 2.66, 2.67, 2.68, 2.78, 2.82, 2.86, 3.01, 3.05]}, "next_atom_beyond_those_A": 3.22, "Voronoi_volume_A3": 14.1, "from_the_nearest_Cu_site_A": 0.63, "Bader_charge_e": 1.39, "moment_muB": 0.37}, "emptiest_Cu_site_before_it_was_emptied": {"height_A": 1.08, "neighbours_A": {"Cu": [2.35, 2.47, 2.47, 2.47, 2.5, 2.51, 2.52, 2.53, 2.61, 2.61]}, "next_atom_beyond_those_A": 3.19, "Voronoi_volume_A3": 12.2}, "nearest_atom_to_that_site_now_A": 1.37, "Ti_to_that_A": 4.29, "host_atoms_well_off_their_sites": 4, "over_the_lowest_form_eV": {"r²SCAN": 0.21}}, {"form": "F", "Ti": {"height_A": 0.92, "neighbours_A": {"Cu": [2.45, 2.53, 2.54, 2.58, 2.63, 2.66, 2.69, 2.71, 2.81, 2.91, 2.95, 3.09]}, "next_atom_beyond_those_A": 3.29, "Voronoi_volume_A3": 14.2, "from_the_nearest_Cu_site_A": 0.28, "Bader_charge_e": 1.4, "moment_muB": 0.0}, "emptiest_Cu_site_before_it_was_emptied": {"height_A": 1.08, "neighbours_A": {"Cu": [2.35, 2.47, 2.47, 2.47, 2.5, 2.51, 2.52, 2.53, 2.61, 2.61]}, "next_atom_beyond_those_A": 3.19, "Voronoi_volume_A3": 12.2}, "nearest_atom_to_that_site_now_A": 1.41, "Ti_to_that_A": 3.35, "host_atoms_well_off_their_sites": 2, "over_the_lowest_form_eV": {"r²SCAN": 0.23}}, {"form": "G", "Ti": {"height_A": 0.92, "neighbours_A": {"Cu": [2.45, 2.45, 2.51, 2.53, 2.63, 2.75, 2.77, 2.82, 2.87, 2.88, 2.94, 2.97, 3.0]}, "next_atom_beyond_those_A": 3.73, "Voronoi_volume_A3": 14.0, "from_the_nearest_Cu_site_A": 0.77, "Bader_charge_e": 1.39, "moment_muB": 0.0}, "emptiest_Cu_site_before_it_was_emptied": {"height_A": 1.08, "neighbours_A": {"Cu": [2.35, 2.47, 2.47, 2.47, 2.5, 2.51, 2.52, 2.53, 2.61, 2.61]}, "next_atom_beyond_those_A": 3.19, "Voronoi_volume_A3": 12.2}, "nearest_atom_to_that_site_now_A": 1.76, "Ti_to_that_A": 1.76, "host_atoms_well_off_their_sites": 1, "over_the_lowest_form_eV": {"r²SCAN": 0.24}}, {"form": "H", "Ti": {"height_A": 0.92, "neighbours_A": {"Cu": [2.45, 2.53, 2.53, 2.57, 2.63, 2.66, 2.68, 2.72, 2.82, 2.93, 2.94, 3.08]}, "next_atom_beyond_those_A": 3.28, "Voronoi_volume_A3": 14.2, "from_the_nearest_Cu_site_A": 0.3, "Bader_charge_e": 1.4, "moment_muB": 0.0}, "emptiest_Cu_site_before_it_was_emptied": {"height_A": 1.08, "neighbours_A": {"Cu": [2.35, 2.47, 2.47, 2.47, 2.51, 2.51, 2.52, 2.53, 2.6, 2.61]}, "next_atom_beyond_those_A": 3.19, "Voronoi_volume_A3": 12.2}, "nearest_atom_to_that_site_now_A": 1.39, "Ti_to_that_A": 3.33, "host_atoms_well_off_their_sites": 2, "over_the_lowest_form_eV": {"r²SCAN": 0.25}}, {"form": "I", "Ti": {"height_A": 0.92, "neighbours_A": {"Cu": [2.44, 2.45, 2.51, 2.53, 2.63, 2.75, 2.76, 2.83, 2.86, 2.89, 2.93, 2.96, 3.02]}, "next_atom_beyond_those_A": 3.74, "Voronoi_volume_A3": 14.0, "from_the_nearest_Cu_site_A": 0.8, "Bader_charge_e": 1.39, "moment_muB": 0.0}, "emptiest_Cu_site_before_it_was_emptied": {"height_A": 1.07, "neighbours_A": {"Cu": [2.35, 2.47, 2.47, 2.47, 2.51, 2.51, 2.52, 2.54, 2.6, 2.61]}, "next_atom_beyond_those_A": 3.17, "Voronoi_volume_A3": 12.2}, "nearest_atom_to_that_site_now_A": 1.73, "Ti_to_that_A": 1.73, "host_atoms_well_off_their_sites": 1, "over_the_lowest_form_eV": {"r²SCAN": 0.25}}], "lowest_form_over_the_lowest_state_of_Ti_here_eV": {"r²SCAN": 0.43, "PBEsol": 0.49, "RPBE": 0.4}, "main_hops": [{"hop": 1, "between_forms": ["F", "I"], "atoms_that_move_A": [["Cu", 1.77], ["Cu", 1.7], ["Ti", 1.5]], "Ti_at_the_top": {"height_A": 0.84, "neighbours_A": {"Cu": [2.44, 2.51, 2.53, 2.54, 2.57, 2.66, 2.67, 2.68, 2.74, 2.83]}, "next_atom_beyond_those_A": 3.25, "Voronoi_volume_A3": 14.2, "Bader_charge_e": 1.39, "moment_muB": -0.0}, "top_over_its_two_ends_eV": {"r²SCAN": [0.1, 0.09]}, "top_over_the_lowest_form_eV": {"r²SCAN": 0.34}}, {"hop": 2, "between_forms": ["one that isn't listed", "one that isn't listed"], "atoms_that_move_A": [["Cu", 2.01], ["Cu", 1.77], ["Cu", 1.17]], "Cu_at_the_top": {"height_A": 0.06, "neighbours_A": {"Cu": [2.47, 2.52, 2.53, 2.56, 2.58, 2.58, 2.62, 2.62]}, "next_atom_beyond_those_A": 3.06, "Voronoi_volume_A3": 14.2, "Bader_charge_e": 0.07, "moment_muB": 0.0}, "top_over_the_lowest_form_eV": {"r²SCAN": 0.41}}, {"hop": 3, "between_forms": ["one that isn't listed", "F"], "atoms_that_move_A": [["Cu", 1.8], ["Cu", 1.16]], "Cu_at_the_top": {"height_A": 0.91, "neighbours_A": {"Cu": [2.33, 2.33, 2.43, 2.43, 2.56, 2.57, 2.63]}, "next_atom_beyond_those_A": 3.0, "Voronoi_volume_A3": 13.4, "Bader_charge_e": -0.04, "moment_muB": 0.0}, "top_over_the_lowest_form_eV": {"r²SCAN": 0.42}}, {"hop": 4, "between_forms": ["one that isn't listed", "one that isn't listed"], "atoms_that_move_A": [["Cu", 1.72], ["Cu", 1.18], ["Cu", 1.09]], "Cu_at_the_top": {"height_A": 0.9, "neighbours_A": {"Cu": [2.32, 2.33, 2.42, 2.44, 2.56, 2.59, 2.61]}, "next_atom_beyond_those_A": 3.02, "Voronoi_volume_A3": 13.3, "Bader_charge_e": -0.04, "moment_muB": 0.0}, "top_over_the_lowest_form_eV": {"r²SCAN": 0.43}}, {"hop": 5, "between_forms": ["E", "H"], "atoms_that_move_A": [["Cu", 1.81], ["Cu", 1.12]], "Cu_at_the_top": {"height_A": 0.92, "neighbours_A": {"Cu": [2.32, 2.33, 2.42, 2.44, 2.56, 2.58, 2.6]}, "next_atom_beyond_those_A": 3.04, "Voronoi_volume_A3": 13.3, "Bader_charge_e": -0.04, "moment_muB": 0.0}, "top_over_its_two_ends_eV": {"r²SCAN": [0.23, 0.19]}, "top_over_the_lowest_form_eV": {"r²SCAN": 0.44}}, {"hop": 6, "between_forms": ["G", "D"], "atoms_that_move_A": [["Cu", 1.88], ["Cu", 1.48], ["Ti", 1.36]], "Ti_at_the_top": {"height_A": 0.91, "neighbours_A": {"Cu": [2.47, 2.51, 2.58, 2.61, 2.68, 2.72, 2.75, 2.77, 2.77, 2.87, 3.0, 3.05, 3.05, 3.14]}, "next_atom_beyond_those_A": 3.72, "Voronoi_volume_A3": 14.1, "Bader_charge_e": 1.41, "moment_muB": 0.0}, "top_over_its_two_ends_eV": {"r²SCAN": [0.2, 0.24]}, "top_over_the_lowest_form_eV": {"r²SCAN": 0.44}}, {"hop": 7, "between_forms": ["one that isn't listed", "one that isn't listed"], "atoms_that_move_A": [["Cu", 1.75], ["Cu", 1.22], ["Cu", 1.07]], "Cu_at_the_top": {"height_A": 0.89, "neighbours_A": {"Cu": [2.32, 2.33, 2.42, 2.43, 2.57, 2.58, 2.61]}, "next_atom_beyond_those_A": 3.03, "Voronoi_volume_A3": 13.4, "Bader_charge_e": -0.04, "moment_muB": -0.0}, "top_over_the_lowest_form_eV": {"r²SCAN": 0.46}}], "lowest_route_along_[310]": {"hops_in_a_repeat": 16, "repeat_A": {"[310]": 5.65, "[-130]": 0.0}, "highest_hop": 6, "migration_barrier_eV": {"r²SCAN": 0.44, "PBEsol": 0.42, "RPBE": 0.35}}, "lowest_route_along_[-130]": {"hops_in_a_repeat": 16, "repeat_A": {"[310]": 0.0, "[-130]": 5.65}, "highest_hop": 7, "migration_barrier_eV": {"r²SCAN": 0.46, "PBEsol": 0.43, "RPBE": 0.37}}}, {"defect": "Ti as an interstitial, or on a site beside an interstitial Cu atom", "searched": {"PET-MAD": {"starts": 258, "forms": 222, "paths": 1386}, "r²SCAN": {"forms": 34, "paths": 17, "further_tops_looked_at": 15}}, "forms": [{"form": "A", "Ti": {"height_A": 2.59, "neighbours_A": {"Cu": [2.56, 2.6, 2.6, 2.65, 2.69, 2.7, 2.7, 2.71, 2.72, 2.76, 2.76, 2.76, 2.77]}, "next_atom_beyond_those_A": 3.25, "Voronoi_volume_A3": 13.5, "from_the_nearest_Cu_site_A": 0.29, "Bader_charge_e": 1.44, "moment_muB": -0.0}, "Cu_atom_farthest_off_a_site": {"height_A": 0.61, "neighbours_A": {"Cu": [2.27, 2.3, 2.34, 2.38, 2.42, 2.45, 2.49, 2.53, 2.77, 2.92], "Ti": [2.76]}, "next_atom_beyond_those_A": 3.5, "Voronoi_volume_A3": 11.3, "from_the_nearest_Cu_site_A": 1.37}, "Ti_to_that_A": 2.76, "host_atoms_well_off_their_sites": 3, "over_the_lowest_form_eV": {"r²SCAN": 0.0}}, {"form": "B", "Ti": {"height_A": 2.58, "neighbours_A": {"Cu": [2.57, 2.6, 2.61, 2.66, 2.69, 2.7, 2.7, 2.71, 2.72, 2.75, 2.76, 2.76, 2.77]}, "next_atom_beyond_those_A": 3.25, "Voronoi_volume_A3": 13.5, "from_the_nearest_Cu_site_A": 0.3, "Bader_charge_e": 1.44, "moment_muB": 0.0}, "Cu_atom_farthest_off_a_site": {"height_A": 0.61, "neighbours_A": {"Cu": [2.27, 2.3, 2.34, 2.38, 2.42, 2.45, 2.48, 2.54, 2.79, 2.92], "Ti": [2.76]}, "next_atom_beyond_those_A": 3.51, "Voronoi_volume_A3": 11.3, "from_the_nearest_Cu_site_A": 1.38}, "Ti_to_that_A": 2.76, "host_atoms_well_off_their_sites": 3, "over_the_lowest_form_eV": {"r²SCAN": 0.02}}, {"form": "C", "Ti": {"height_A": 2.58, "neighbours_A": {"Cu": [2.51, 2.55, 2.56, 2.61, 2.65, 2.7, 2.7, 2.72, 2.73, 2.75, 2.82, 2.83, 2.85]}, "next_atom_beyond_those_A": 3.22, "Voronoi_volume_A3": 13.4, "from_the_nearest_Cu_site_A": 0.39, "Bader_charge_e": 1.43, "moment_muB": -0.0}, "Cu_atom_farthest_off_a_site": {"height_A": 0.64, "neighbours_A": {"Cu": [2.27, 2.29, 2.35, 2.41, 2.41, 2.42, 2.51, 2.55, 2.77, 2.78], "Ti": [2.82]}, "next_atom_beyond_those_A": 3.5, "Voronoi_volume_A3": 11.2, "from_the_nearest_Cu_site_A": 1.34}, "Ti_to_that_A": 2.82, "host_atoms_well_off_their_sites": 2, "over_the_lowest_form_eV": {"r²SCAN": 0.04}}, {"form": "D", "Ti": {"height_A": 0.75, "neighbours_A": {"Cu": [2.46, 2.46, 2.48, 2.52, 2.57, 2.59, 2.62, 2.63, 2.64, 2.66, 2.71]}, "next_atom_beyond_those_A": 3.3, "Voronoi_volume_A3": 12.7, "from_the_nearest_Cu_site_A": 1.04, "Bader_charge_e": 1.38, "moment_muB": -0.0}, "Cu_atom_farthest_off_a_site": {"height_A": 0.86, "neighbours_A": {"Cu": [2.28, 2.31, 2.32, 2.34, 2.37, 2.44, 2.48, 2.58, 2.66]}, "next_atom_beyond_those_A": 3.06, "Voronoi_volume_A3": 11.3, "from_the_nearest_Cu_site_A": 1.23}, "Ti_to_that_A": 4.61, "host_atoms_well_off_their_sites": 5, "over_the_lowest_form_eV": {"r²SCAN": 0.52}}, {"form": "E", "Ti": {"height_A": 0.93, "neighbours_A": {"Cu": [2.36, 2.38, 2.43, 2.51, 2.52, 2.57, 2.57, 2.78, 2.88, 2.91, 2.92]}, "next_atom_beyond_those_A": 3.02, "Voronoi_volume_A3": 12.7, "from_the_nearest_Cu_site_A": 0.65, "Bader_charge_e": 1.37, "moment_muB": -0.0}, "Cu_atom_farthest_off_a_site": {"height_A": 0.48, "neighbours_A": {"Cu": [2.24, 2.33, 2.35, 2.36, 2.43, 2.44, 2.44, 2.45, 2.47]}, "next_atom_beyond_those_A": 2.95, "Voronoi_volume_A3": 10.9, "from_the_nearest_Cu_site_A": 1.27}, "Ti_to_that_A": 3.9, "host_atoms_well_off_their_sites": 3, "over_the_lowest_form_eV": {"r²SCAN": 0.75}}], "lowest_form_over_the_lowest_state_of_Ti_here_eV": {"r²SCAN": 0.56, "PBEsol": 0.6, "RPBE": 0.49}, "main_hops": [{"hop": 1, "between_forms": ["one that isn't listed", "one that isn't listed"], "atoms_that_move_A": [["Cu", 1.44], ["Cu", 1.42], ["Cu", 1.41]], "Cu_at_the_top": {"height_A": 1.24, "neighbours_A": {"Cu": [2.25, 2.27, 2.32, 2.33, 2.39, 2.4, 2.47, 2.59, 2.68]}, "next_atom_beyond_those_A": 2.91, "Voronoi_volume_A3": 10.9, "Bader_charge_e": -0.07, "moment_muB": 0.0}, "top_over_the_lowest_form_eV": {"r²SCAN": 0.81}}, {"hop": 2, "between_forms": ["one that isn't listed", "one that isn't listed"], "atoms_that_move_A": [["Cu", 1.68], ["Ti", 1.56], ["Cu", 1.36]], "Ti_at_the_top": {"height_A": 0.77, "neighbours_A": {"Cu": [2.33, 2.38, 2.46, 2.48, 2.6, 2.64, 2.65, 2.67, 2.67, 2.84, 2.89]}, "next_atom_beyond_those_A": 3.06, "Voronoi_volume_A3": 12.7, "Bader_charge_e": 1.37, "moment_muB": 0.0}, "top_over_the_lowest_form_eV": {"r²SCAN": 0.82}}, {"hop": 3, "between_forms": ["one that isn't listed", "one that isn't listed"], "atoms_that_move_A": [["Ti", 1.16], ["Cu", 0.92], ["Cu", 0.87]], "Ti_at_the_top": {"height_A": 0.93, "neighbours_A": {"Cu": [2.38, 2.38, 2.44, 2.46, 2.52, 2.54, 2.64, 2.68, 2.83, 2.91]}, "next_atom_beyond_those_A": 3.2, "Voronoi_volume_A3": 12.8, "Bader_charge_e": 1.36, "moment_muB": 0.0}, "top_over_the_lowest_form_eV": {"r²SCAN": 0.83}}, {"hop": 4, "between_forms": ["E", "D"], "atoms_that_move_A": [["Cu", 1.77], ["Ti", 1.66], ["Cu", 1.45], ["Cu", 0.81]], "Ti_at_the_top": {"height_A": 0.82, "neighbours_A": {"Cu": [2.32, 2.36, 2.45, 2.46, 2.55, 2.69, 2.69, 2.69, 2.7, 2.79]}, "next_atom_beyond_those_A": 2.96, "Voronoi_volume_A3": 12.8, "Bader_charge_e": 1.37, "moment_muB": 0.0}, "top_over_its_two_ends_eV": {"r²SCAN": [0.1, 0.32]}, "top_over_the_lowest_form_eV": {"r²SCAN": 0.84}}], "lowest_route_along_[310]": {"hops_in_a_repeat": 23, "repeat_A": {"[310]": 5.65, "[-130]": 5.65}, "highest_hop": 4, "migration_barrier_eV": {"r²SCAN": 0.84, "PBEsol": 0.82, "RPBE": 0.72}}, "lowest_route_along_[-130]": {"hops_in_a_repeat": 23, "repeat_A": {"[310]": 5.65, "[-130]": 5.65}, "highest_hop": 4, "migration_barrier_eV": {"r²SCAN": 0.84, "PBEsol": 0.82, "RPBE": 0.72}}}], "result": {"in the perfect crystal": {"carried_in_r²SCAN_by": "Ti in place of Cu, with one Cu vacancy", "activation_energy_eV": {"r²SCAN": 1.87, "PBEsol": 1.97, "RPBE": 1.62}}, "along [310]": {"carried_in_r²SCAN_by": "Ti in place of Cu, with one Cu vacancy", "activation_energy_eV": {"r²SCAN": 0.87, "PBEsol": 0.91, "RPBE": 0.75}}, "along [-130]": {"carried_in_r²SCAN_by": "Ti in place of Cu, with one Cu vacancy", "activation_energy_eV": {"r²SCAN": 0.88, "PBEsol": 0.93, "RPBE": 0.77}}, "segregation_energy_eV_negative_if_bound": {"r²SCAN": -0.3, "PBEsol": -0.29, "RPBE": -0.22}, "easiest_top_over_the_lowest_state_in_the_perfect_crystal_eV": {"r²SCAN": 0.57, "PBEsol": 0.62, "RPBE": 0.53}, "easiest_direction_less_the_perfect_crystal_eV": {"r²SCAN": -1.0, "PBEsol": -1.06, "RPBE": -0.86}, "agreement": "The methods agree on the sign. In r²SCAN, PBEsol and RPBE the activation energy is lower along the boundary. They span 0.20 eV, or 19% of the largest.", "with_the_segregation_energy_counted": {"about": "That difference plus the segregation energy is the change in the activation energy of the flux of Ti, while it's dilute and in equilibrium with the perfect crystal. A strongly bound one soon fills its sites, and then gains less.", "easiest_direction_less_the_perfect_crystal_eV": {"r²SCAN": -1.3, "PBEsol": -1.35, "RPBE": -1.09}, "agreement": "The methods agree on the sign. In r²SCAN, PBEsol and RPBE that flux has a lower activation energy along the boundary. They span 0.26 eV, or 19% of the largest."}, "log10_rates": {"about": "The common logarithm of (kT/h) exp(−E/kT), per second, with that activation energy as E. The prefactor is assumed, and entropies and correlation are left out, so it may be off by a few powers of ten.", "at_100_C": {"easiest direction": {"r²SCAN": 1.1, "PBEsol": 0.6, "RPBE": 2.8, "spread": 2.2}, "perfect crystal": {"r²SCAN": -12.4, "PBEsol": -13.7, "RPBE": -9.0, "spread": 4.7}}, "at_400_C": {"easiest direction": {"r²SCAN": 6.6, "PBEsol": 6.3, "RPBE": 7.5, "spread": 1.2}, "perfect crystal": {"r²SCAN": -0.9, "PBEsol": -1.6, "RPBE": 1.0, "spread": 2.6}}}}, "structures": {"of": "Ti in place of Cu, with one Cu vacancy, at the boundary, relaxed in r²SCAN", "cell_A": [[5.6536, 5.6536, 0.0], [-5.6536, 5.6536, 0.0], [-2.8221, -0.5261, 27.4167]], "boundary_at_z_A": 13.71, "symbols": "Cu Cu Cu Cu Cu Cu Cu Cu Cu Cu Cu Cu Cu Cu Cu Cu Cu Cu Cu Cu Cu Cu Cu Cu Cu Cu Cu Cu Cu Cu Cu Cu Cu Cu Cu Cu Cu Cu Cu Cu Cu Cu Cu Cu Cu Cu Cu Cu Cu Cu Cu Cu Cu Cu Cu Cu Cu Cu Cu Cu Cu Cu Cu Cu Cu Cu Cu Cu Cu Cu Cu Cu Cu Cu Cu Cu Cu Cu Cu Cu Cu Cu Cu Cu Cu Cu Cu Cu Cu Cu Cu Cu Cu Cu Cu Cu Cu Cu Cu Cu Cu Cu Cu Cu Cu Cu Cu Cu Cu Cu Cu Cu Cu Cu Cu Cu Cu Cu Cu Cu Cu Cu Cu Cu Cu Cu Cu Cu Cu Cu Cu Cu Cu Cu Cu Cu Cu Cu Cu Cu Cu Cu Cu Cu Cu Cu Cu Cu Ti", "lowest_form_A": [[1.96, 0.35, 0.18], [5.44, 4.82, 0.18], [0.78, 2.52, 0.18], [4.26, 1.34, 0.19], [-1.39, 2.63, 25.44], [-0.22, 4.8, 25.44], [0.78, 1.45, 25.44], [1.96, 3.62, 25.45], [-2.54, 0.31, 25.66], [0.28, 3.14, 27.38], [1.96, 6.0, 0.18], [5.44, 10.48, 0.18], [0.78, 8.18, 0.18], [4.26, 7.0, 0.19], [-1.39, 8.29, 25.44], [-0.22, 10.46, 25.44], [0.78, 7.11, 25.44], [1.96, 9.28, 25.45], [-2.54, 5.96, 25.66], [0.28, 8.8, 27.38], [1.45, 4.21, 1.92], [2.56, 1.98, 1.93], [3.67, 5.32, 1.92], [4.79, 3.1, 1.93], [0.29, 0.82, 1.99], [-0.27, 4.75, 3.73], [4.25, 1.37, 3.74], [0.86, 2.51, 3.74], [2.0, 0.24, 3.74], [3.12, 3.63, 3.74], [0.31, 0.78, 5.52], [2.57, 1.91, 5.53], [4.83, 3.04, 5.53], [1.44, 4.18, 5.53], [3.7, 5.3, 5.53], [4.28, 1.32, 7.32], [2.01, 0.19, 7.33], [0.88, 2.46, 7.32], [3.15, 3.58, 7.33], [-0.25, 4.72, 7.32], [2.6, 1.87, 9.12], [3.7, 5.27, 9.13], [1.47, 4.13, 9.11], [-0.81, 3.0, 9.1], [0.32, 0.75, 9.12], [-0.23, 4.65, 10.86], [3.12, 3.52, 10.97], [0.92, 2.41, 10.87], [2.05, 0.17, 10.91], [4.28, 1.25, 10.98], [-0.08, 3.25, 12.87], [0.28, 0.74, 12.62], [3.71, 5.24, 12.66], [2.56, 1.84, 12.81], [-0.39, 5.0, 14.72], [0.8, 1.61, 14.74], [2.96, 0.4, 14.78], [-1.46, 2.73, 14.74], [1.33, -0.18, 16.52], [0.26, 3.27, 16.49], [-0.85, 0.97, 16.51], [3.64, 4.37, 16.46], [2.47, 2.12, 16.53], [3.07, 0.39, 18.32], [0.81, 1.52, 18.32], [1.95, 3.79, 18.31], [-1.43, 2.65, 18.33], [-0.3, 4.91, 18.32], [2.52, 2.07, 20.1], [-2.0, 4.32, 20.1], [1.39, -0.2, 20.11], [-0.87, 0.93, 20.11], [0.26, 3.19, 20.12], [3.1, 0.35, 21.89], [1.97, 3.74, 21.9], [0.83, 1.47, 21.9], [-1.44, 2.61, 21.9], [-0.3, 4.88, 21.9], [0.28, 3.15, 23.64], [-0.88, 0.88, 23.71], [-2.0, 4.31, 23.71], [1.43, -0.23, 23.7], [2.54, 2.0, 23.7], [1.45, 9.86, 1.92], [2.56, 7.63, 1.93], [3.67, 10.98, 1.92], [4.79, 8.75, 1.93], [0.29, 6.48, 1.99], [-0.27, 10.41, 3.73], [4.25, 7.02, 3.74], [0.86, 8.16, 3.73], [2.0, 5.89, 3.73], [3.12, 9.28, 3.74], [0.31, 6.44, 5.52], [2.56, 7.57, 5.53], [4.83, 8.7, 5.53], [1.43, 9.83, 5.54], [3.7, 10.96, 5.53], [4.27, 6.97, 7.32], [2.01, 5.85, 7.32], [0.87, 8.11, 7.33], [3.14, 9.24, 7.33], [-0.25, 10.37, 7.34], [2.58, 7.52, 9.12], [3.71, 10.92, 9.12], [1.44, 9.78, 9.13], [-0.82, 8.64, 9.15], [0.32, 6.39, 9.13], [-0.28, 10.36, 10.86], [3.15, 9.19, 10.91], [0.9, 8.03, 10.94], [2.05, 5.8, 10.93], [4.26, 7.01, 10.94], [1.39, 9.84, 12.6], [-0.76, 8.64, 12.66], [0.38, 6.14, 12.68], [3.75, 10.68, 12.74], [2.56, 7.58, 12.83], [-0.32, 10.47, 14.56], [0.84, 7.26, 14.73], [2.01, 9.43, 14.81], [3.13, 6.19, 14.78], [-1.51, 8.2, 14.82], [1.38, 5.49, 16.48], [0.23, 8.88, 16.52], [-0.88, 6.6, 16.55], [3.64, 10.02, 16.57], [2.52, 7.76, 16.57], [3.09, 6.03, 18.3], [0.82, 7.17, 18.32], [1.94, 9.43, 18.33], [-1.45, 8.31, 18.3], [-0.32, 10.56, 18.32], [2.52, 7.71, 20.1], [-2.0, 9.98, 20.11], [1.4, 5.45, 20.11], [-0.87, 6.59, 20.1], [0.25, 8.85, 20.12], [3.09, 6.0, 21.89], [1.97, 9.39, 21.9], [0.83, 7.12, 21.9], [-1.44, 8.26, 21.9], [-0.3, 10.53, 21.9], [0.28, 8.8, 23.64], [-0.88, 6.53, 23.71], [-2.0, 9.96, 23.71], [1.43, 5.42, 23.7], [2.54, 7.65, 23.7], [1.99, 3.95, 14.31]], "top_of_the_easiest_route_A": [[1.96, 0.35, 0.18], [5.44, 4.82, 0.18], [0.78, 2.52, 0.18], [4.26, 1.34, 0.19], [-1.39, 2.63, 25.44], [-0.22, 4.8, 25.44], [0.78, 1.45, 25.44], [1.96, 3.62, 25.45], [-2.54, 0.31, 25.66], [0.28, 3.14, 27.38], [1.96, 6.0, 0.18], [5.44, 10.48, 0.18], [0.78, 8.18, 0.18], [4.26, 7.0, 0.19], [-1.39, 8.29, 25.44], [-0.22, 10.46, 25.44], [0.78, 7.11, 25.44], [1.96, 9.28, 25.45], [-2.54, 5.96, 25.66], [0.28, 8.8, 27.38], [1.47, 4.23, 1.92], [2.59, 2.0, 1.92], [3.7, 5.34, 1.92], [4.82, 3.12, 1.93], [0.32, 0.85, 1.98], [-0.21, 4.8, 3.72], [4.3, 1.42, 3.73], [0.92, 2.55, 3.73], [2.06, 0.28, 3.72], [3.18, 3.68, 3.73], [0.39, 0.85, 5.51], [2.65, 1.98, 5.52], [4.91, 3.11, 5.52], [1.52, 4.24, 5.52], [3.78, 5.37, 5.52], [4.38, 1.42, 7.31], [2.12, 0.29, 7.32], [0.99, 2.55, 7.3], [3.26, 3.68, 7.3], [-0.14, 4.81, 7.31], [2.72, 1.99, 9.1], [3.84, 5.39, 9.09], [1.6, 4.24, 9.08], [-0.68, 3.11, 9.1], [0.44, 0.86, 9.1], [-0.02, 4.79, 10.85], [3.3, 3.69, 10.9], [1.04, 2.55, 10.9], [2.17, 0.3, 10.86], [4.47, 1.44, 10.88], [1.66, 4.22, 12.82], [-0.62, 3.15, 12.66], [0.46, 0.85, 12.74], [3.89, 5.36, 12.71], [2.76, 1.94, 12.61], [-0.3, 4.8, 14.62], [1.02, 2.43, 14.47], [3.4, 3.29, 14.49], [-1.54, 2.46, 14.77], [1.27, -0.3, 16.57], [0.12, 3.16, 16.57], [-0.93, 0.85, 16.47], [3.5, 4.39, 16.56], [2.4, 2.08, 16.52], [2.96, 0.28, 18.33], [0.73, 1.44, 18.32], [1.84, 3.72, 18.34], [-1.54, 2.54, 18.33], [-0.43, 4.81, 18.36], [2.44, 2.0, 20.12], [-2.09, 4.25, 20.12], [1.31, -0.27, 20.12], [-0.94, 0.87, 20.13], [0.18, 3.12, 20.13], [3.04, 0.3, 21.9], [1.92, 3.7, 21.91], [0.78, 1.42, 21.91], [-1.49, 2.56, 21.92], [-0.36, 4.83, 21.91], [0.25, 3.13, 23.65], [-0.91, 0.86, 23.71], [-2.02, 4.28, 23.71], [1.4, -0.25, 23.71], [2.52, 1.98, 23.71], [1.47, 9.88, 1.92], [2.59, 7.66, 1.92], [3.7, 11.0, 1.92], [4.82, 8.77, 1.93], [0.32, 6.5, 1.98], [-0.21, 10.45, 3.72], [4.3, 7.07, 3.73], [0.92, 8.21, 3.72], [2.05, 5.94, 3.72], [3.18, 9.33, 3.74], [0.38, 6.5, 5.51], [2.65, 7.64, 5.52], [4.91, 8.77, 5.52], [1.52, 9.9, 5.52], [3.78, 11.03, 5.52], [4.38, 7.07, 7.3], [2.12, 5.94, 7.3], [0.98, 8.2, 7.31], [3.25, 9.34, 7.31], [-0.14, 10.47, 7.31], [2.71, 7.64, 9.1], [3.86, 11.03, 9.1], [1.58, 9.9, 9.1], [-0.68, 8.78, 9.1], [0.47, 6.51, 9.1], [-0.1, 10.48, 10.89], [3.31, 9.33, 10.88], [1.06, 8.2, 10.9], [2.2, 5.93, 10.9], [4.42, 7.08, 10.92], [1.65, 10.01, 12.64], [-0.56, 8.79, 12.68], [0.58, 6.42, 12.66], [3.98, 11.03, 12.57], [2.72, 7.69, 12.76], [-0.22, 10.53, 14.6], [-0.21, 7.36, 14.63], [1.78, 9.03, 14.79], [2.57, 5.97, 14.63], [1.19, 5.4, 16.55], [0.04, 8.81, 16.55], [-1.08, 6.46, 16.59], [3.52, 9.86, 16.47], [2.4, 7.56, 16.57], [2.98, 5.97, 18.36], [0.69, 7.09, 18.33], [1.85, 9.32, 18.32], [-1.57, 8.24, 18.34], [-0.42, 10.49, 18.35], [2.44, 7.65, 20.12], [-2.08, 9.92, 20.13], [1.3, 5.4, 20.13], [-0.96, 6.52, 20.11], [0.18, 8.78, 20.12], [3.04, 5.96, 21.9], [1.92, 9.35, 21.91], [0.77, 7.08, 21.91], [-1.49, 8.22, 21.91], [-0.35, 10.48, 21.91], [0.25, 8.78, 23.65], [-0.91, 6.51, 23.71], [-2.03, 9.94, 23.71], [1.4, 5.4, 23.7], [2.52, 7.63, 23.71], [2.73, 0.32, 14.62]]}, "notes_on_the_results": {"doubts": ["For Ti in place of Cu, with one Cu vacancy, at the boundary: at its highest point in either direction the two sides have sheared by 0.4 Å, which one defect couldn't do to a wide boundary, so that barrier may depend on the cell's width."]}, "run_times": ["search for forms and paths on the learned potential PET-MAD, 24 runs (107 to 151 atoms): 2 to 3,021 s each on 8 vCPUs (AMD EPYC, Intel Xeon).", "search for forms and paths on the learned potential PET-MAD, 2 runs (149 to 151 atoms): 2,471 to 8,758 s each on 16 vCPUs (AMD EPYC).", "force constants on the learned potential PET-MAD, from which DFT's optimiser starts, 75 runs (149 to 151 atoms): 39 to 149 s each on 8 vCPUs (AMD EPYC, Intel Xeon).", "r²SCAN relaxations of forms, paths and saddles in the DFT code, 85 runs (149 to 151 atoms): 18 to 148 s each on one H100.", "r²SCAN single point, with a search for lower electronic states, in the DFT code, 33 runs (107 to 151 atoms): 27 to 79 s each on one H100.", "PBEsol stresses of the perfect crystal, for its lattice, in the DFT code (1 atoms): 4 s on 16 vCPUs (AMD EPYC).", "PBEsol single point, with a search for lower electronic states, in the DFT code, 16 runs (107 to 151 atoms): 21 to 34 s each on one H100.", "RPBE stresses of the perfect crystal, for its lattice, in the DFT code (1 atoms): 5 s on 16 vCPUs (AMD EPYC).", "RPBE single point, with a search for lower electronic states, in the DFT code, 16 runs (107 to 151 atoms): 21 to 72 s each on one H100.", "r²SCAN single point, with a search for lower electronic states, in the DFT code (150 atoms): 59 s on one H200.", "PBEsol single point, with a search for lower electronic states, in the DFT code (150 atoms): 23 s on one H200.", "RPBE single point, with a search for lower electronic states, in the DFT code (150 atoms): 24 s on one H200.", "r²SCAN relaxations of forms, paths and saddles in the DFT code, 12 runs (107 to 108 atoms): 187 to 1,778 s each on 8 vCPUs (AMD EPYC, AMD EPYC 9755).", "r²SCAN single point, with a search for lower electronic states, in the DFT code, 2 runs (108 atoms): 371 to 647 s each on 16 vCPUs (AMD EPYC, Intel Xeon 6975P-C).", "PBEsol single point, with a search for lower electronic states, in the DFT code (108 atoms): 311 s on 8 vCPUs (AMD EPYC).", "RPBE single point, with a search for lower electronic states, in the DFT code (108 atoms): 339 s on 8 vCPUs (AMD EPYC)."]}